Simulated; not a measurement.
{"film": "amorphous In–Ga–Zn oxide (In:Ga:Zn = 5:1:3)", "defect": "one added H", "method": "Plane-wave PAW DFT in VASP 6.6.1, with the potentials In_d, Ga_d_GW, Zn, O and H, at 450 eV, in a periodic amorphous cell of about 72 metal atoms, made self-consistent at the one k-point (¼, ¼, ¼). Each run begins with a rough one in PBEsol, which in a charged cell gives a BRMIX warning, as it starts from neutral atoms. Every run is a single point at a structure that r²SCAN relaxed in our DFT code, in a cell that a learned potential had quenched. A defect's structure is a minimum from a search about one site. It needn't be the lowest there, nor its charge the stable one. The cell has one defect for about 100 O, and a uniform background cancels any charge. Its O are matched to the perfect film's by the least movement, which also names any vacant site, and a distance from the defect is from the nearest of that site and its H. r²SCAN and LAK are meta-GGAs, and HSE06 is a screened hybrid. A quadrupole coupling, as NMR sees it, is C_Q = eQV_zz/h, where V_zz is the largest principal value in size of the electric field gradient at the nucleus, with the atoms at rest and no spin. η is that tensor's asymmetry, from 0 to 1, and near 1 the sign of C_Q means little. Q is 2.85783 for ²H, −25.58 for ¹⁷O, 772 for ¹¹⁵In, 107 for ⁷¹Ga and 122 for ⁶⁷Zn, in mb (Pyykkö, Mol. Phys. 116, 1328, 2018), the last good to 8%. The cores are frozen, so their polarisation is left out. The atoms described are any H, any hydroxyl's O, the nearest metal to any H on metal and, where electrons are trapped, the nearby metal or pair of metals whose spheres gain most s electrons in r²SCAN. Beside an H, those must also match the metals that hold the electrons in our DFT code. If that leaves no O or no metal, the most changed one is added, which is that within 4 Å whose 1s level the defect moves most, up or down. In, Ga and Zn count as bonded to O within 2.65, 2.35 and 2.5 Å, and to H within 2.45, 2.2 and 2.25, and H to O within 1.3.", "film's_making": "The film is modelled by 6 cubic, periodic and stoichiometric cells of 168 atoms, with no surface and no hydrogen of their own. A learned potential cooled each from a melt, at 10 K/ps from 1,900 to 700 K, at no pressure. 2 more of this film's cells were dropped for beginning to crystallise. r²SCAN relaxed the cells to zero pressure, though a cube keeps a shear stress of about 1 GPa, and aged them: it put a vacancy (neutral, and +2) or a proton at each O, or a hydride beside each metal atom, relaxed, undid that and relaxed again, and kept any form that was over 0.04 eV lower with no O–O or metal–metal bond. A wider search can still find lower ones. A sputtered or ALD film isn't made so, and its structure may differ.", "known_errors": "Against PySCF's r²SCAN with all electrons in 11 small molecules, the gradients at In, Ga and Zn were on average 10 to 12% too small with the usual potentials, and 2 to 4% with semicore ones, which free the next s and p shells. With either they were about 4% too small at O, and 3% too large at H. In four cells of amorphous InGaZnO₄, semicore potentials raised In's by 10%, Ga's by 9% and Zn's by 4%. No value here is corrected for that. In five defects' cells with the usual potentials, a cutoff of 600 eV or four k-points moved an element's in r²SCAN by under 1% on average. No larger cell was tried, and no second code has repeated a film.", "lab_check": "Against seven measured couplings of Zn, Ga and O in crystalline oxides and hydroxides, r²SCAN's median miss was 20%, which misses our bar of 15%, LAK's 20% and HSE06's 18%. r²SCAN's were 20 to 26% too small at three Ga, 43% at the one Zn, and up to 17% too large at three O. With semicore potentials, which we tried afterwards, its median miss was 18%. We found none at In or H, or in a film.", "series": "Quadrupole couplings: added H atoms in amorphous In–Ga–Zn oxide (In:Ga:Zn = 5:1:3)", "cell": {"name": "cell 5, site 83", "atoms_with_no_defect": "In40 Ga8 Zn24 O96", "side_Å": 12.97, "film's_density_g/cm³": 6.31}, "charge": "−1", "hydrogen_is": "H on metal", "atoms_within_4_Å_of_the_defect_or_described_below,_by_their_numbers_in_this_cell,_xyz_in_Å": "H 168: 0.00 0.00 0.00; In 30: 1.41 0.80 -0.79; In 17: -1.80 0.49 0.48; O 151: -0.61 1.54 1.94; O 122: 0.79 -0.38 -2.58; Zn 48: 0.80 0.31 2.65; O 83: 1.06 -1.49 2.12; O 161: -1.87 -1.36 1.61; O 74: -2.57 -0.39 -1.26; O 99: 2.79 -0.71 -0.51; Ga 47: -0.38 -2.43 1.61; O 139: -1.54 2.41 -0.77; O 137: -0.16 -3.13 -0.07; Zn 53: -1.18 -1.15 -2.72; O 158: 2.02 2.49 0.39; Zn 65: 0.32 3.09 1.27; Zn 69: 2.01 -1.76 -2.04; O 127: 2.70 0.57 2.16; O 113: 1.57 2.36 -2.18; In 10: 3.06 -1.52 1.43; In 2: -0.22 3.37 -2.00", "about_this_form": ["This form came from a search for H on metal, which usually isn't the lowest at this charge: in r²SCAN a hydroxyl beside a metal–metal bond is often lower."], "nuclei": [{"nucleus": "²H of atom 168", "is": "an H on metal", "neighbours_(and_how_many_O_each_metal_has)": "In at 1.80 Å (4 O), In at 1.93 Å (5 O); nearest O at 2.55 and 2.72 Å", "C_Q_MHz": {"r²SCAN": 0.07, "LAK": 0.072, "HSE06": 0.072}, "η": {"r²SCAN": 0.18, "LAK": 0.18, "HSE06": 0.19}}, {"nucleus": "¹⁷O of atom 74", "is": "the most changed O within 4 Å", "neighbours_(and_how_many_O_each_metal_has)": "Zn at 2.01 Å (4 O), In at 2.09 Å (5 O), Zn at 2.15 Å (5 O), In at 2.15 Å (5 O)", "from_the_defect_Å": 2.88, "in_the_perfect_film": "Zn at 1.97 Å (4 O), Zn at 2.08 Å (5 O), In at 2.09 Å (5 O), In at 2.09 Å (6 O)", "moved_from_there_Å": 0.31, "in_the_perfect_film_in_r²SCAN": {"C_Q_MHz": 2.39, "η": 0.95}, "C_Q_MHz": {"r²SCAN": -2.22, "LAK": -2.07, "HSE06": -2.39}, "η": {"r²SCAN": 0.68, "LAK": 0.68, "HSE06": 0.64}}, {"nucleus": "¹¹⁵In of atom 30", "is": "the nearest metal to an H on metal", "neighbours": "O at 2.07, 2.09, 2.14 and 2.24 Å; H at 1.80 Å; nearest metal Zn at 2.92 Å", "from_the_defect_Å": 1.8, "in_the_perfect_film": "O at 2.05, 2.07, 2.09, 2.11 and 2.57 Å; nearest metal Zn at 2.93 Å", "moved_from_there_Å": 0.33, "in_the_perfect_film_in_r²SCAN": {"C_Q_MHz": 331, "η": 0.99}, "C_Q_MHz": {"r²SCAN": -187, "LAK": -185, "HSE06": -193}, "η": {"r²SCAN": 0.13, "LAK": 0.11, "HSE06": 0.14}}], "other_atoms_within_4_Å": {"columns": "the atom (and its neighbours), its distance from the defect in Å, C_Q in MHz in the perfect film in r²SCAN, the same here in r²SCAN, LAK and HSE06, and η here in r²SCAN", "rows": ["In 17 (5 O and 1 H, was 6 O) 1.93 -134 171 170 176 0.43", "O 151 (In2Zn2) 2.55 -1.22 -0.91 0.84 -0.96 0.82", "O 122 (InZn3, was In2Zn2) 2.72 3.96 2.39 2.38 2.34 0.58", "Zn 48 (4 O) 2.78 -18.6 -19.3 -19.6 -20.1 0.57", "O 83 (InGaZn) 2.80 4.48 4.13 3.80 4.31 0.35", "O 161 (In2Ga) 2.82 5.37 5.23 4.82 5.53 0.21", "O 99 (In2Zn2) 2.92 4.35 2.37 2.31 -2.52 0.95", "Ga 47 (4 O) 2.94 7.9 -10.7 -10.6 -11.0 0.84", "O 139 (In3) 2.96 4.77 5.05 4.70 5.34 0.90", "O 137 (GaZn2, was GaZn3) 3.13 -2.82 4.15 3.88 4.31 0.66", "Zn 53 (5 O) 3.18 -17.5 -16.0 -16.4 -16.4 0.75", "O 158 (In2GaZn) 3.23 2.28 2.34 2.23 2.44 0.26", "Zn 65 (4 O) 3.35 -33.2 -28.9 -29.2 -30.0 0.84", "Zn 69 (3 O, was 5 O) 3.36 16.2 43.8 44.6 44.5 0.63", "O 127 (InGaZn2) 3.50 2.18 2.14 2.08 2.18 0.24", "O 113 (In3Zn) 3.57 -2.05 1.28 1.26 1.37 0.53", "In 10 (6 O) 3.70 -135 -150 -150 -156 0.20", "In 2 (5 O) 3.92 -248 -252 -251 -267 0.99"]}, "run_times": ["r²SCAN ground state, with core levels and field gradients, in VASP, 2 runs (168 to 169 atoms): 686 to 848 s each on 16 vCPUs (Intel Xeon).", "LAK ground state, with core levels and field gradients, in VASP (169 atoms): 600 s on 16 vCPUs (AMD EPYC).", "HSE06 ground state, with core levels and field gradients, in VASP (169 atoms): 2,300 s on 16 vCPUs (Intel Xeon)."]}